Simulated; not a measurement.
{"formula": "InGa2MoO6", "space_group": "C2/c", "property": "a calculation that gave no result", "of": {"calculation": "magnetocrystalline anisotropy", "settings": {"functional": "r2SCAN", "self-consistent": false}}, "method": {"name": "magnetocrystalline anisotropy, for the crystal as relaxed in r²SCAN+U (U = 2.7 eV on Mo)", "program": "dft"}, "notes": ["The remaining notes are on the crystal's structure and ground state.", "The gap in r²SCAN+U may be too narrow, but a U on Mo or W can also open a gap in a crystal that is really a metal.", "r²SCAN+U can choose the wrong magnetic order, or give one to a crystal that really has none."], "structure": {"cell": {"a": 9.703, "b": 9.253, "c": 5.492, "beta": 99.87}, "sites": [["In", "4e", 0, 0.0945, 0.25], ["Ga", "8f", 0.1888, 0.4103, 0.3001], ["Mo", "4e", 0, 0.7248, 0.25], ["O", "8f", 0.1147, 0.093, 0.6302], ["O", "8f", 0.1163, 0.258, 0.1121], ["O", "8f", 0.1373, 0.4258, 0.6109]], "relaxed_in": "r²SCAN+U (U = 2.7 eV on Mo)", "starting_structure": "a calculated one from the Alexandria database"}, "ground_state": {"method": "r²SCAN+U", "program": "dft", "energy_above_hull_meV_per_atom": 17, "magnetic_order": "antiferromagnetic"}, "notes_on_the_results": {"notes": ["The anisotropy is not settled, since second variation couldn't be solved, and self-consistent runs alone aren't made for an order of so low a symmetry. The finest k-mesh has 75 points, with a smearing of 0.05 eV."]}, "run_times": {"this_calculation": ["r²SCAN single point with force-theorem magnetic anisotropy, stopped by an error (20 atoms, 48 k-points, spin-polarised): 45 s on 16 vCPUs (AMD EPYC).", "r²SCAN single point (20 atoms, 48 k-points, spin-polarised): 53 s on 4 vCPUs (AMD EPYC).", "r²SCAN single point (20 atoms, 75 k-points, spin-polarised): 37 s on 16 vCPUs (AMD EPYC).", "pymatgen, Ewald sums of magnetic dipoles: 1 s on 4 vCPUs (AMD EPYC).", "Together these used 25 vCPU-minutes."]}}